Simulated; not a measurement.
{"formula": "SrAs2O6", "space_group": "P6_3/mcm", "property": "electric field gradients and quadrupole couplings", "method": {"name": "r²SCAN", "program": "dft", "known_error": "In our tests on 74 crystals, 83 quadrupole couplings of various elements lay typically 10% from the measured ones, and within 25% four times in five, though small ones can be far off."}, "notes": ["The gradients are for atoms at rest. Vzz is the tensor's principal value of largest size. A coupling is the size of eQVzz/h, for the isotope's tabulated quadrupole moment Q (Stone, IAEA, INDC(NDS)-0833, 2021).", "The remaining notes are on the crystal's structure and ground state.", "The gap in r²SCAN is typically 20 to 30% too narrow, by our tests."], "caution": "Some of these results are doubtful; see the notes after them.", "structure": {"cell": {"a": 4.868, "c": 10.924}, "sites": [["Sr", "2a", 0, 0, 0.25], ["As", "4d", "1/3", "2/3", 0], ["O", "12k", 0.3826, 0, 0.095]], "relaxed_in": "r²SCAN", "starting_structure": "a calculated one from the Materials Project"}, "values": {"sites": {"Sr": {"Vzz_1e21_V_per_m2": -9.03, "asymmetry": 0.0, "isotope": "87Sr", "quadrupole_coupling_size_MHz": 66.6, "highest_NQR_line_MHz": 11.1}, "As": {"Vzz_1e21_V_per_m2": 1.01, "asymmetry": 0.0, "Vzz_axis": "along c", "isotope": "75As", "quadrupole_coupling_size_MHz": 7.59, "highest_NQR_line_MHz": 3.8}, "O": {"Vzz_1e21_V_per_m2": -11.0, "asymmetry": 0.94, "isotope": "17O", "quadrupole_coupling_size_MHz": 6.8, "highest_NQR_line_MHz": 1.82}}}, "ground_state": {"method": "r²SCAN", "program": "dft", "energy_above_hull_meV_per_atom": 0, "magnetic_order": "none"}, "notes_on_the_results": {"notes": ["By Löwdin's projections, As's p orbital along the axis of Vzz holds 0.66 electrons, and the two across it 0.66 each on average. These counts move charge from anions to cations, so they compare only between sites with like neighbours, and to about 0.03 electron. In our tests an imbalance of under 0.2 electron followed the gradient poorly.", "Where the asymmetry is near 1, Vzz's sign and axis say little."]}, "run_times": {"this_property": ["r²SCAN single point with electric field gradients (18 atoms, 256 k-points): 11 s on 4 vCPUs (AMD EPYC).", "r²SCAN single point (18 atoms, 256 k-points): 12 s on 4 vCPUs (AMD EPYC).", "Together these used 92 vCPU-seconds."]}}